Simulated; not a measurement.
{"material": "amorphous SiO₂/largely crystalline HfO₂ with an oxide layer of 50% Ge and 50% La, at 3.6×10¹⁴ cations/cm²", "family": "thinner and thicker dipole layers between amorphous silica and largely crystalline hafnia", "design": {"dopant": "La", "codopant": "Ge", "share": 50, "cations": 4}, "added_cations_1e14_per_cm2": {"Ge": 1.81, "La": 1.81}, "method": "Learned potentials made this structure. NEP89 quenched the two films, and PET-MAD relaxed them, and then, with every mass set to 25 u, melted the middle of the stack at 5000 K, held it at 3200 K for 4.5 ps, cooled it to 1400 K in 9 ps and then to 100 K, and relaxed it. r²SCAN at 500 eV (PAW, Γ point, dipole correction) then relaxed it for up to 12 steps, towards 0.12 eV/Å. Atoms tagged 0 stayed where the potentials put them, and those tagged 2 moved as one body. The undoped stacks' and crystalline oxides' values were calculated beforehand in the DFT code, with the same PAW files. A threshold shift is the vacuum step of a blank, which is the same stack with a layer of HfO₂, less this stack's. The blank's layer has as many cations as this one. What HSE06 adds to the blank is taken from a blank with eight. No cell was tested for whether bonds still join the silica to the hafnia.", "check_against_measurements": "At this dose the method failed its check. With La, Al and Y, mean shifts from the blank were 0.165 V off, where predicting no shift gives 0.166, though the three came out in the measured order. From the stack with no layer, which wasn't the check's zero, they were 0.05 V off. The measured values were interpolated or scaled from other doses, and the other elements and quantities are unchecked at this one. No measured shift was compared for Ge. Measured with La alone, in other stacks: −55 mV for each 10¹⁴/cm² (Suarez-Segovia et al., IEEE Electron Device Letters), and −0.35 V from a cap of unknown dose (Sato et al., VLSI Symposium 2008).", "limits": "There is no silicon channel, gate metal or fixed charge, and the layer was put at the interface by hand. The potentials have no explicit long-range electrostatics. PET-MAD's energies favour large dipoles more than r²SCAN's do, so it probably exaggerates differences between layers. The slab's free faces can set its gap. The melt's height is fixed by an assumed volume for each oxide, which the added thickness mostly repeats.", "note": "This is one small glass. Its step scatters from glass to glass by 0.6 to 1.2 V, depending on the layer, so only the mean of many is a prediction. A state's shares are as the DFT code divides it among the atoms, and another division would give other shares.", "zero_of_the_shifts": "The blank only adds HfO₂ to HfO₂, which should shift nothing, yet its vacuum step lies 0.21 ± 0.05 V from that of the stack with no layer, for an unknown cause. So the zero of these shifts is unsure by about that much, and those from the blank were mostly more negative than the measured ones.", "threshold_shift_of_all_cells_V": {"mean": -0.225, "standard_error": 0.069, "cells": 127, "mean_from_the_stack_with_no_layer": -0.007}, "r2SCAN": {"vacuum_step_hafnia_less_silica_eV": -1.219, "slab_gap_eV": 4.549, "highest_filled_state_shares": {"Si": 0.0, "O": 0.96, "Hf": 0.04, "La": 0.0, "Ge": 0.0}, "lowest_empty_state_shares": {"Si": 0.0, "O": 0.4, "Hf": 0.58, "La": 0.01, "Ge": 0.0}, "threshold_shift_V": -0.644, "largest_force_left_eV_per_angstrom": 0.09, "dopants": {"Ge": {"effective_coordination_number": 3.97, "oxygen_bond_angstrom": 1.771, "share_of_its_oxygens_on_Si": 0.5, "share_of_its_oxygens_on_Hf": 0.5}, "La": {"effective_coordination_number": 5.25, "oxygen_bond_angstrom": 2.426, "share_of_its_oxygens_on_Si": 0.31, "share_of_its_oxygens_on_Hf": 0.77}}, "Si_O_Si_bridges": 44, "oxygens_on_one_Si": 8, "O_O_bonds": 0}, "structure_from_the_learned_potentials": {"cell_angstrom": [10.5, 10.5, 28.0], "elements": "Si O Si O O O O O O Si O O O O Si Si O Si O Si O O O O Si O Si Si O O Si O O Si Si Si O O O Si O Si O O O Si Si Si Si O O O O O O O O O O O Si Si O O Si O O Si O O O O Hf O O O O O O O O O O O Hf Hf Hf O Hf O O O O O Hf Hf O O Hf O Hf O O O Hf O O O O Hf Hf O O Hf O O O O Hf Hf O O Hf Hf O O Hf O O Hf O O O Hf Hf O O O Hf O Hf O Hf O La O La O O O O Ge Ge O O", "tags": "11101010110010101110000110000110000010011010110111100110111000100001110011112122211211121222111221212222121122212221211121121112211112211221222211111111111", "positions_angstrom": [[6.591, 9.176, 10.886], [0.284, 0.962, 10.44], [2.437, 8.591, 11.646], [9.895, 1.526, 6.224], [6.062, 3.256, 13.483], [2.95, 8.216, 5.502], [3.576, 8.878, 12.77], [3.954, 6.67, 8.926], [0.444, 4.816, 15.085], [0.912, 0.632, 11.888], [7.539, 0.433, 5.455], [5.524, 9.154, 5.426], [1.684, 7.148, 11.667], [8.316, 4.594, 7.867], [4.989, 9.639, 13.256], [4.426, 3.384, 8.749], [1.892, 2.937, 10.298], [7.274, 4.606, 9.122], [9.477, 5.686, 17.194], [0.412, 2.685, 6.766], [1.203, 8.597, 7.413], [1.874, 0.763, 8.391], [1.94, 2.366, 6.35], [9.57, 3.789, 12.893], [6.698, 6.326, 11.493], [10.326, 4.081, 6.202], [7.068, 9.426, 5.897], [8.041, 10.284, 8.496], [0.317, 2.795, 8.395], [5.563, 8.534, 9.852], [9.744, 3.887, 14.534], [9.375, 7.399, 7.447], [2.1, 6.208, 6.996], [9.219, 7.242, 5.83], [4.06, 9.236, 6.156], [2.875, 1.327, 7.201], [0.488, 3.212, 18.341], [3.12, 4.274, 8.421], [8.546, 5.795, 5.504], [8.892, 4.615, 11.662], [5.835, 10.121, 11.949], [1.636, 7.568, 6.223], [6.892, 5.994, 9.895], [5.764, 4.244, 8.396], [8.147, 3.86, 10.366], [3.107, 2.729, 11.34], [8.265, 1.59, 6.332], [4.172, 8.253, 9.154], [0.596, 6.675, 10.537], [4.405, 2.843, 10.332], [7.67, 10.05, 10.047], [0.289, 7.352, 5.297], [3.415, 0.221, 6.157], [9.998, 5.668, 11.112], [3.019, 8.84, 10.142], [9.588, 9.929, 8.161], [7.751, 5.495, 12.383], [2.432, 1.374, 12.117], [10.324, 2.429, 15.11], [7.849, 1.303, 7.911], [10.303, 8.498, 8.21], [2.657, 5.803, 8.47], [1.421, 5.836, 9.46], [7.112, 9.356, 7.529], [8.732, 4.411, 6.323], [4.313, 8.902, 7.707], [8.168, 8.371, 5.295], [1.105, 1.843, 9.38], [1.221, 9.578, 11.986], [10.468, 7.966, 9.749], [4.19, 2.051, 7.847], [7.878, 3.098, 5.83], [6.128, 7.168, 18.606], [6.149, 3.26, 16.607], [0.814, 5.918, 18.936], [0.44, 10.248, 15.21], [0.732, 4.294, 22.704], [9.355, 8.62, 16.99], [4.234, 4.294, 22.704], [0.733, 9.543, 22.704], [9.485, 1.885, 20.695], [4.238, 0.84, 19.036], [2.686, 5.806, 17.018], [7.734, 9.542, 22.704], [7.685, 9.803, 17.462], [4.227, 4.216, 16.559], [7.644, 4.682, 17.109], [4.235, 9.543, 22.704], [2.351, 7.232, 18.541], [5.984, 9.86, 20.884], [5.982, 1.887, 20.695], [9.485, 9.86, 20.884], [5.666, 8.538, 14.186], [10.368, 1.049, 12.998], [0.896, 4.767, 17.066], [2.483, 8.392, 22.275], [4.23, 7.102, 22.642], [2.255, 0.712, 16.962], [9.485, 3.143, 22.277], [4.224, 2.657, 15.291], [4.234, 5.728, 21.174], [7.736, 4.293, 22.705], [7.736, 7.101, 22.645], [4.235, 1.853, 22.651], [9.475, 7.267, 18.536], [2.484, 4.612, 20.886], [5.881, 5.797, 17.027], [5.988, 8.55, 17.161], [9.485, 4.607, 20.882], [5.984, 3.142, 22.278], [9.485, 8.392, 22.275], [7.638, 0.654, 19.062], [0.734, 7.101, 22.648], [4.235, 0.481, 21.179], [2.478, 7.138, 20.69], [2.337, 3.297, 16.726], [0.735, 1.852, 22.65], [7.944, 0.851, 14.612], [6.104, 1.841, 14.954], [0.723, 9.827, 17.271], [2.486, 1.89, 20.696], [2.42, 8.514, 16.978], [9.491, 1.938, 18.625], [2.484, 3.144, 22.279], [0.762, 0.683, 19.029], [4.71, 0.478, 14.138], [2.535, 1.977, 18.468], [5.985, 4.61, 20.886], [5.985, 7.136, 20.692], [5.921, 1.954, 18.44], [7.778, 8.442, 18.966], [6.27, 0.759, 16.838], [9.386, 0.636, 17.13], [7.735, 0.478, 21.177], [0.734, 5.73, 21.174], [4.23, 6.611, 19.042], [0.652, 8.444, 18.818], [7.734, 1.851, 22.646], [0.736, 0.48, 21.178], [4.274, 3.28, 18.41], [7.736, 5.727, 21.175], [9.487, 7.135, 20.692], [5.984, 8.393, 22.274], [2.485, 9.864, 20.887], [2.32, 1.619, 14.848], [7.141, 7.879, 11.678], [4.38, 7.607, 15.678], [3.384, 3.715, 12.592], [4.403, 5.329, 14.714], [5.247, 5.817, 12.057], [7.698, 5.89, 18.982], [4.883, 4.512, 13.227], [9.67, 0.825, 14.647], [8.344, 4.136, 15.299], [7.88, 3.166, 18.418]]}, "structure_after_r2SCAN": {"cell_angstrom": [10.5, 10.5, 28.0], "elements": "Si O Si O O O O O O Si O O O O Si Si O Si O Si O O O O Si O Si Si O O Si O O Si Si Si O O O Si O Si O O O Si Si Si Si O O O O O O O O O O O Si Si O O Si O O Si O O O O Hf O O O O O O O O O O O Hf Hf Hf O Hf O O O O O Hf Hf O O Hf O Hf O O O Hf O O O O Hf Hf O O Hf O O O O Hf Hf O O Hf Hf O O Hf O O Hf O O O Hf Hf O O O Hf O Hf O Hf O La O La O O O O Ge Ge O O", "tags": "11101010110010101110000110000110000010011010110111100110111000100001110011112122211211121222111221212222121122212221211121121112211112211221222211111111111", "positions_angstrom": [[6.569, 9.217, 10.862], [0.242, 0.962, 10.401], [2.409, 8.612, 11.636], [9.895, 1.526, 6.224], [5.984, 3.378, 13.36], [2.95, 8.216, 5.502], [3.544, 8.918, 12.769], [3.954, 6.67, 8.926], [0.332, 4.923, 14.934], [0.838, 0.642, 11.861], [7.539, 0.433, 5.455], [5.524, 9.154, 5.426], [1.666, 7.165, 11.676], [8.316, 4.594, 7.867], [4.951, 9.753, 13.186], [4.426, 3.384, 8.749], [1.862, 2.948, 10.267], [7.259, 4.634, 9.099], [9.35, 5.846, 17.016], [0.412, 2.685, 6.766], [1.203, 8.597, 7.413], [1.874, 0.763, 8.391], [1.94, 2.366, 6.35], [9.496, 3.791, 12.804], [6.679, 6.388, 11.427], [10.326, 4.081, 6.202], [7.068, 9.426, 5.897], [8.041, 10.284, 8.496], [0.317, 2.795, 8.395], [5.565, 8.531, 9.833], [9.652, 3.95, 14.428], [9.375, 7.399, 7.447], [2.1, 6.208, 6.996], [9.219, 7.242, 5.83], [4.06, 9.236, 6.156], [2.875, 1.327, 7.201], [0.336, 3.364, 18.158], [3.12, 4.274, 8.421], [8.546, 5.795, 5.504], [8.835, 4.653, 11.608], [5.764, 10.199, 11.852], [1.636, 7.568, 6.223], [6.916, 6.052, 9.834], [5.764, 4.244, 8.396], [8.088, 3.878, 10.341], [3.064, 2.74, 11.308], [8.265, 1.59, 6.332], [4.168, 8.252, 9.152], [0.587, 6.685, 10.535], [4.384, 2.838, 10.328], [7.67, 10.072, 10.042], [0.289, 7.352, 5.297], [3.415, 0.221, 6.157], [9.958, 5.695, 11.073], [3.014, 8.846, 10.14], [9.588, 9.929, 8.161], [7.71, 5.549, 12.333], [2.363, 1.398, 12.086], [10.251, 2.512, 15.006], [7.849, 1.303, 7.911], [10.303, 8.498, 8.21], [2.657, 5.803, 8.47], [1.429, 5.849, 9.469], [7.112, 9.356, 7.529], [8.732, 4.411, 6.323], [4.313, 8.902, 7.707], [8.168, 8.371, 5.295], [1.092, 1.834, 9.368], [1.19, 9.598, 11.964], [10.477, 7.982, 9.746], [4.19, 2.051, 7.847], [7.878, 3.098, 5.83], [5.991, 7.323, 18.43], [6.032, 3.418, 16.48], [0.688, 6.068, 18.76], [0.364, 10.331, 15.093], [0.598, 4.464, 22.525], [9.233, 8.774, 16.828], [4.1, 4.464, 22.525], [0.6, 9.713, 22.526], [9.352, 2.055, 20.516], [4.111, 0.988, 18.862], [2.561, 5.964, 16.84], [7.6, 9.712, 22.525], [7.547, 9.941, 17.281], [4.114, 4.371, 16.426], [7.527, 4.833, 16.96], [4.101, 9.712, 22.526], [2.231, 7.374, 18.37], [5.851, 10.03, 20.706], [5.848, 2.057, 20.516], [9.351, 10.029, 20.705], [5.675, 8.694, 14.12], [10.26, 1.076, 12.923], [0.772, 4.917, 16.908], [2.349, 8.562, 22.096], [4.097, 7.272, 22.463], [2.155, 0.857, 16.822], [9.351, 3.313, 22.098], [4.136, 2.794, 15.176], [4.1, 5.898, 20.995], [7.602, 4.463, 22.526], [7.602, 7.271, 22.466], [4.102, 2.023, 22.473], [9.343, 7.425, 18.354], [2.35, 4.782, 20.707], [5.755, 5.954, 16.856], [5.829, 8.71, 17.012], [9.351, 4.777, 20.703], [5.85, 3.312, 22.099], [9.351, 8.562, 22.097], [7.52, 0.803, 18.878], [0.6, 7.271, 22.47], [4.102, 0.65, 21.0], [2.344, 7.308, 20.512], [2.229, 3.456, 16.588], [0.601, 2.022, 22.472], [7.838, 0.95, 14.498], [6.017, 1.977, 14.842], [0.628, 9.965, 17.13], [2.352, 2.06, 20.518], [2.325, 8.67, 16.831], [9.358, 2.079, 18.445], [2.35, 3.314, 22.1], [0.622, 0.838, 18.854], [4.623, 0.61, 14.012], [2.417, 2.132, 18.309], [5.852, 4.78, 20.708], [5.851, 7.306, 20.514], [5.799, 2.11, 18.286], [7.647, 8.597, 18.786], [6.134, 0.909, 16.691], [9.257, 0.797, 16.922], [7.602, 0.648, 20.998], [0.6, 5.899, 20.996], [4.1, 6.736, 18.869], [0.53, 8.587, 18.657], [7.6, 2.021, 22.468], [0.602, 0.65, 20.999], [4.155, 3.432, 18.273], [7.602, 5.897, 20.996], [9.354, 7.305, 20.514], [5.85, 8.563, 22.096], [2.351, 10.034, 20.709], [2.22, 1.78, 14.723], [7.123, 7.933, 11.664], [4.245, 7.736, 15.492], [3.299, 3.781, 12.518], [4.285, 5.452, 14.562], [5.198, 5.894, 11.927], [7.567, 6.049, 18.807], [4.797, 4.612, 13.106], [9.566, 0.903, 14.594], [8.248, 4.17, 15.192], [7.766, 3.326, 18.27]]}, "run_times": ["melt and quench of 2 cells with the learned potential PET-MAD, 64 runs (155 atoms): 2,180 to 5,433 s each on 4 vCPUs (AMD EPYC, Intel Xeon).", "r²SCAN relaxation, 128 runs (155 atoms): 104 to 811 s each on 16 vCPUs (AMD EPYC, Intel Xeon).", "HSE06 single point, 4 runs (155 atoms): 494 to 588 s each on 16 vCPUs (AMD EPYC)."]}